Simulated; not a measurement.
{"formula": "Mg3ZrCo8", "space_group": "P3m1", "property": "relaxed structure and formation energy", "method": {"name": "r²SCAN", "program": "dft", "known_error": "On magnetic metals in our tests, it missed measured formation enthalpies by 0.08 eV per atom and volumes by 2% on average. Its competing phases and elements may have used any of our builds. Put on one zero, their energies agreed within 0.13 meV per atom in nine of ten, but about one magnetic run in fifty ended in another state."}, "notes": ["A learned potential took the relaxation's first steps, and DFT finished it. No distortion of lower symmetry was looked for, except any that an order of spins or orbitals brings, so the crystal may be unstable against one.", "The hull is built from a list of measured and predicted phases of these elements, in the same method. Most of those were relaxed by a learned potential and then loosely by DFT, which in a few left the potential's cell as it was.", "In our tests the cohesive energies of 22 transition metals missed by 0.4 eV per atom on average, and a compound carries its elements' errors in proportion.", "The states at the Fermi level are averaged over about 0.1 eV.", "A label such as Mg1 counts that element's sites, in the structure's order.", "The formation energy is relative to hcp Mg, ω-Zr (lower in r²SCAN than its usual form) and ferromagnetic fcc Co (lower in r²SCAN than its usual form).", "Our list of phases has no other structure of this formula, so none was compared.", "r²SCAN puts the magnetic metals Cr, Fe and Co too low in energy beside many of their compounds, so one that has been made can seem unstable, most of all where that element is among its competing phases. In our tests, the formation energies of CoSb, Co₂P, Zr₂Co, HfCo₂, FeGe, FeSi and Cr₃Si lay about 0.1 to 0.2 eV per atom above measured ones, but those of Pt's alloys with Cr or Fe (CrPt₃, FePt, FePt₃ and Fe₃Pt) lay about as far below.", "r²SCAN can give a metal moments that are too large, or that the real one lacks, and can choose the wrong order."], "values": {"formation_energy_eV_per_atom": -0.067, "energy_above_hull_meV_per_atom": 11, "cohesive_energy_eV_per_atom": 4.12, "band_gap_eV": 0.0, "states_at_fermi_level_per_eV_per_atom": 0.78, "unenhanced_sommerfeld_coefficient_mJ_per_K2_per_mol_of_atoms": 1.85, "density_g_per_cm3": 6.57, "volume_Å3_per_atom": 13.38, "magnetic_order": "ferromagnetic", "kind_of_order_is_decided_in_this_method": true, "net_moment_μB_per_formula_unit": 11.99, "dimensions_of_bonding": 3, "is_polar": true, "nearest_neighbours_Å": {"Co–Co": 2.37, "Mg–Co": 2.77, "Zr–Co": 2.83}, "neighbours": {"Mg1": "12 Co (6 at 2.80, 3 at 2.85 and 3 at 2.89 Å), 1 Mg at 2.92 Å and 3 Zr at 3.00 Å", "Mg2": "12 Co (3 at 2.80, 3 at 2.84 and 6 at 2.85 Å) and 4 Mg (1 at 2.92 and 3 at 2.94 Å)", "Mg3": "12 Co (3 at 2.77, 3 at 2.82 and 6 at 2.87 Å), 3 Mg at 2.94 Å and 1 Zr at 3.01 Å", "Zr": "12 Co (6 at 2.83, 3 at 2.84 and 3 at 2.86 Å) and 4 Mg (3 at 3.00 and 1 at 3.01 Å)", "Co1": "6 Co (3 at 2.41 and 3 at 2.45 Å) and 6 Mg (3 at 2.82 and 3 at 2.84 Å) [icosahedron]", "Co2": "6 Co (3 at 2.43 and 3 at 2.44 Å), 3 Zr at 2.84 Å and 3 Mg at 2.85 Å [icosahedron]", "Co3": "6 Co (2 at 2.40, 3 at 2.44 and 1 at 2.45 Å), 5 Mg (1 at 2.77, 2 at 2.80 and 2 at 2.85 Å) and 1 Zr at 2.86 Å [icosahedron]", "Co4": "6 Co at 2.37 to 2.47 Å, 4 Mg (1 at 2.80, 2 at 2.87 and 1 at 2.89 Å) and 2 Zr at 2.83 Å [icosahedron]"}, "lowest_mixture_of_other_formulas": [{"formula": "Zr6Co23", "space_group": "Fm-3m", "share_of_atoms": 0.403, "formation_energy_eV_per_atom": -0.195, "structure_is_from": "the Materials Project"}, {"formula": "Co", "share_of_atoms": 0.347}, {"formula": "Mg", "share_of_atoms": 0.25}], "energy_above_that_mixture_meV_per_atom": 11}, "structure": {"cell": {"a": 4.84, "c": 7.913}, "sites": [["Mg", "1a", 0, 0, 0], ["Mg", "1a", 0, 0, 0.3689], ["Mg", "1b", "1/3", "2/3", 0.4828], ["Zr", "1b", "1/3", "2/3", 0.8631], ["Co", "1c", "2/3", "1/3", 0.4326], ["Co", "1c", "2/3", "1/3", 0.9275], ["Co", "3d", 0.4985, 0.5015, 0.179], ["Co", "3d", 0.8366, 0.1634, 0.678]], "relaxed_in": "r²SCAN", "before_relaxation": {"source": "a calculated one from the Alexandria database", "space_group": "P3m1", "cell": {"a": 4.84, "c": 7.93}, "sites": [["Mg", "1a", 0, 0, 0], ["Mg", "1a", 0, 0, 0.3666], ["Mg", "1b", "1/3", "2/3", 0.4824], ["Zr", "1b", "1/3", "2/3", 0.8581], ["Co", "1c", "2/3", "1/3", 0.4319], ["Co", "1c", "2/3", "1/3", 0.9293], ["Co", "3d", 0.4968, 0.5032, 0.1781], ["Co", "3d", 0.8374, 0.1626, 0.6781]]}}, "notes_on_the_results": {"notes": ["The relaxed crystal is itself among the listed phases, one from Alexandria."]}, "run_times": {"relaxation_and_ground_state": ["The learned potential PET-OMat, first guess at the structure, which DFT may not use (12 atoms): 13 s on 4 vCPUs (AMD EPYC).", "r²SCAN single point, 2 runs (12 atoms, spin-polarised): 41 s (75 k-points) and 84 s (320 k-points, light settings) on 4 vCPUs (AMD EPYC).", "r²SCAN relaxation, 4 runs (spin-polarised): from 27 s (12 atoms, 288 k-points, 6 steps) to 54 s (24 atoms, 144 k-points, 6 steps) on 16 vCPUs (AMD EPYC), summing to 2.6 min.", "r²SCAN single point, 10 runs: from 14 s (12 atoms, 320 k-points, light settings) to 50 s (12 atoms, 320 k-points, spin-polarised, light settings) on 4 vCPUs (AMD EPYC), summing to 6.1 min.", "r²SCAN single point, 15 runs (spin-polarised): from 14 s (12 atoms, 384 k-points, light settings) to 57 s (24 atoms, 400 k-points) on 16 vCPUs (AMD EPYC), summing to 7.1 min.", "r²SCAN single point with band energies (12 atoms, 800 k-points, bands at 190 k-points, spin-polarised): 50 s on 16 vCPUs (AMD EPYC).", "Together these used 3.4 vCPU-hours."]}}